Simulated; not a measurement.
{"material": "A free film of rutile (P4₂/mnm) TiO2 with (110) faces, 4 layers of cations thick, at -2% biaxial strain, bare", "series": ["A free film of rutile (P4₂/mnm) TiO2 with (110) faces, 4 layers of cations thick, bare. What changes is the strain.", "A free film of a compound in the phase rutile (P4₂/mnm) with (110) faces, 4 layers of cations thick, at -2% biaxial strain, bare. What changes is the compound."], "method": "Plane-wave PAW DFT in VASP 6.6.1, with static nuclei and a 600 eV cutoff, on a neutral periodic film of Ti8O16 with 14 Å of vacuum and a dipole correction. It was cut from the crystal's r²SCAN+rVV10 structure (indexed on a cell of 4.584, 4.584 and 2.951 Å at 90.0°, 90.0° and 90.0°), with a face of 2.892 × 6.353 Å at 90.0°. Energies are on a 4×1 k-mesh that is shifted off Γ. Levels are on a 4×2 one with Γ, which can miss a band's edge, and so are HSE06's energies, as differences from r²SCAN+rVV10's. One-shot HSE06 is HSE06's energy and levels on r²SCAN+rVV10's orbitals, without self-consistency. There is no vibrational energy, substrate or electrode. The learned potential PET-MAD, with an electrostatic term of ours, relaxed 144 arrangements of a face on 1 cut between the layers of cations, with the inside held, and then 10 whole films. With its steps, r²SCAN+rVV10 relaxed 1 structure. No larger cell was searched, and no other phase unless the film fell into it. Every atom was free, with no symmetry. The other functionals' values are single points on that structure and on its crystal's. By our own marks, a film keeps its phase if at most a twentieth of its middle layers' bonds break, as few are new, and as vectors they lie within 0.35 Å of the crystal's on average. A bond that moves by over 1.2 Å counts as broken.", "known_errors": ["r²SCAN+rVV10's bare surface energies, as means over Wulff shapes, against 17 measured on oxides, nearly all by calorimetry on powders: 28% off on average (our mark is 25%), and 7 are too large in size; the changes between them are 79% off (mark 50%), and 37 of 49 go the right way. This missed our marks. The measurements disagree too: monoclinic ZrO2 has 3.45 J/m² by its heat of solution (Radha et al., 2009), and 1.93 by that of adsorbing water (Drazin and Castro, 2015).", "r²SCAN+rVV10's shifts of the outer atoms, against 18 from diffraction on TiO2, Al2O3, MgO and ZnO: 64% off on average (our mark is 40%), and 12 are too large in size; 16 of 18 have the right sign. This missed our marks.", "The crystals' ionisation energies in HSE06, one-shot or self-consistent, against 9 from photoemission on oxides and GaN: 7% off on average (our mark is 10%), and 3 are too large in size; the changes between them are 71% off (mark 50%), and 24 of 27 go the right way. This missed our marks.", "A search with twice the effort, from another seed, found a lower form, by over 0.02 J/m², in 0 of 40 bare films that keep their phase. The largest gain was 0.00 J/m², or 0% of their mean surface energy.", "The records give the forms so found, but a film with no such start may have missed as much.", "In PBEsol, Quantum ESPRESSO's energies for each area differ from VASP's by 1.1% on average, in 82 of our bare films.", "On average over the 83 of our bare TiO2 films that had both, one-shot HSE06 differs from self-consistent HSE06 by 1.2% in the energy for each area, -0.04 eV (-0.4%) in the ionisation energy and +0.40 eV (+10.1%) in the gap.", "All these functionals put the anatase, brookite and α-PbO₂-type crystals under rutile, but calorimetry has the first two 27 and 7 meV per cation over it (Ranade et al., 2002), so comparisons of TiO2's phases are biased against rutile."], "thickness_at_the_crystal's_density_nm": 1.31, "r²SCAN+rVV10_phase": "Of the 30 bonds that its middle has as cut, it has broken 0, and it has made 0 new. As vectors they lie 0.21 Å from the crystal's. The coordination there is 5.4. So it keeps its phase.", "energies": {"about": "The film's energy over that of its crystal under the same strain, for the area of its two faces, so it's their mean.", "surface_energy_J_per_m2": {"r²SCAN+rVV10": 0.757, "r²SCAN": 0.505, "PBEsol": 0.438, "LDA": 0.718, "one-shot HSE06": 0.378, "HSE06": 0.393, "spread_as_percent_of_the_main_value": 50}, "the_compound's_usual_phase": "rutile (P4₂/mnm)", "the_film's_energy_over_that_phase's_crystal_meV_per_cation": {"r²SCAN+rVV10": 268.2, "r²SCAN": 204.8, "PBEsol": 169.4, "LDA": 210.7, "one-shot HSE06": 150.5, "HSE06": 155.8}, "its_own_crystal's_part_of_that_meV_per_cation": {"r²SCAN+rVV10": 51.3, "r²SCAN": 60.1, "PBEsol": 44.0, "LDA": 5.0, "one-shot HSE06": 42.2, "HSE06": 43.1}}, "r²SCAN+rVV10_stress": {"about": "The film's stress beyond its crystal's, as the mean of its two faces. It's positive where a face would shrink, and x is along the cell's first axis.", "surface_stress_N_per_m": {"xx": 2.67, "yy": 4.54, "xy": 0.01}, "the_crystal's_own_GPa": {"xx": -13.78, "yy": -14.42, "xy": -0.05}}, "levels_eV": {"the_top's_vacuum_over_the_bottom's": {"r²SCAN+rVV10": 0.0, "r²SCAN": 0.0, "PBEsol": 0.0, "LDA": 0.0, "HSE06": 0.0}, "about_the_edges": "Against the vacuum beside each face. The film's own edges are its last filled and first empty levels, wherever in the film they lie. The crystal's edges are those of the bulk, placed by the mean potential at the middle layers' cations, so they leave out surface states and confinement.", "the_film's_own_edges": {"r²SCAN+rVV10": {"top": {"ionisation_energy": 7.88, "electron_affinity": 5.33}, "bottom": {"ionisation_energy": 7.88, "electron_affinity": 5.34}, "gap": 2.54}, "one-shot HSE06": {"top": {"ionisation_energy": 8.58, "electron_affinity": 4.43}, "bottom": {"ionisation_energy": 8.58, "electron_affinity": 4.43}, "gap": 4.15}, "HSE06": {"top": {"ionisation_energy": 8.65, "electron_affinity": 4.91}, "bottom": {"ionisation_energy": 8.65, "electron_affinity": 4.91}, "gap": 3.74}}, "the_crystal's_edges": {"r²SCAN+rVV10": {"top": {"ionisation_energy": 7.65, "electron_affinity": 5.43}, "bottom": {"ionisation_energy": 7.65, "electron_affinity": 5.43}, "gap": 2.22}, "one-shot HSE06": {"top": {"ionisation_energy": 8.33, "electron_affinity": 4.55}, "bottom": {"ionisation_energy": 8.33, "electron_affinity": 4.55}, "gap": 3.78}, "HSE06": {"top": {"ionisation_energy": 8.41, "electron_affinity": 5.03}, "bottom": {"ionisation_energy": 8.41, "electron_affinity": 5.03}, "gap": 3.38}}}, "r²SCAN+rVV10_structure": {"about": "Coordinations are Hoppe's effective ones, with their weighted bond lengths. An anion's charge is Bader's, with its hydrogens'. A face's anions are those down to 1.2 Å under its outer layer of cations.", "space_group_within_0.05_A": "Pmma", "its_cut_leaves_two_like_faces": true, "the_crystal": {"coordination": 6.0, "bond_A": 1.931, "bader_charge_e": 2.36, "anions": ["4 O on 3 cations at 1.93 Å, -1.18 e"]}, "layers_of_cations_from_the_top": {"coordination": [5.0, 5.4, 5.4, 5.0], "bond_A": [1.899, 1.916, 1.916, 1.899], "bader_charge_e": [2.3, 2.33, 2.33, 2.3]}, "spacings_between_them_A": [3.275, 3.421, 3.275], "their_changes_from_the_crystal's_percent": [0.3, 4.8, 0.3], "each_face's_anions_and_any_foreign_ones_inside": {"top": ["1 O on 2 cations at 1.81 Å, -1.02 e", "2 O on 3 cations at 1.94 Å, -1.20 e"], "bottom": ["1 O on 2 cations at 1.81 Å, -1.02 e", "2 O on 3 cations at 1.94 Å, -1.20 e"]}, "cell_A": [[2.892, 0.0, 0.0], [0.0, 6.353, 0.0], [0.0, 0.0, 26.7]], "fractional_positions": {"O": "0.9998 0.9986 0.7380; 0.4998 0.6874 0.6911; 0.4998 0.3078 0.6904; 0.9998 0.9971 0.6407; 0.9998 0.4989 0.6092; 0.4997 0.1960 0.5637; 0.4998 0.8008 0.5635; 0.9998 0.4980 0.5117; 0.9998 0.9986 0.4883; 0.4998 0.6958 0.4364; 0.4998 0.3006 0.4363; 0.9998 0.9976 0.3908; 0.9997 0.4982 0.3593; 0.4997 0.1873 0.3094; 0.4998 0.8077 0.3091; 0.9997 0.4968 0.2620", "Ti": "0.4998 0.9977 0.6975; 0.9998 0.4979 0.6759; 0.9998 0.9982 0.5732; 0.4998 0.4983 0.5549; 0.4998 0.9984 0.4451; 0.9998 0.4983 0.4268; 0.9997 0.9972 0.3241; 0.4996 0.4972 0.3025"}}, "run_times": ["a crystal's r²SCAN+rVV10 relaxation in VASP, with steps from PET-MAD, 3 runs (6 atoms): 218 to 370 s each on 8 vCPUs (AMD EPYC, Intel Xeon).", "a search of the faces with the learned potential PET-MAD, 2 runs (24 atoms): 105 to 124 s each on 16 vCPUs (AMD EPYC).", "a film's r²SCAN+rVV10 relaxation in VASP, with steps from PET-MAD (24 atoms): 524 s on 8 vCPUs (AMD EPYC).", "a film's single points in VASP, in r²SCAN+rVV10, r²SCAN, PBEsol and the LDA, with Bader's charges by critic2 (24 atoms): 557 s on 8 vCPUs (Intel Xeon).", "a film's one-shot HSE06 single point in VASP, after one in r²SCAN+rVV10 (24 atoms): 296 s on 16 vCPUs (Intel Xeon).", "a film's HSE06 single point in VASP, after one in r²SCAN+rVV10 (24 atoms): 4,296 s on 16 vCPUs (AMD EPYC).", "a crystal's single points in VASP, in r²SCAN+rVV10, r²SCAN, PBEsol and the LDA, with Bader's charges by critic2, 3 runs (6 atoms): 115 to 170 s each on 8 vCPUs (AMD EPYC).", "a crystal's one-shot HSE06 single point in VASP, after one in r²SCAN+rVV10, 3 runs (6 atoms): 95 to 351 s each on 8 vCPUs (AMD EPYC, Intel Xeon).", "a crystal's HSE06 single point in VASP, after one in r²SCAN+rVV10, 2 runs (6 atoms): 1,236 to 1,237 s each on 16 vCPUs (AMD EPYC).", "a crystal's HSE06 single point in VASP, after one in r²SCAN+rVV10 (6 atoms): 2,179 s on 32 vCPUs (AMD EPYC).", "a crystal's r²SCAN+rVV10 relaxation in VASP, with steps from PET-MAD, 2 runs (12 to 24 atoms): 394 to 976 s each on 16 vCPUs (AMD EPYC, Intel Xeon)."]}